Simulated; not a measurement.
{"formula": "Cs5TlBr6", "space_group": "C2/m", "property": "band gap", "method": {"name": "HSE06, without phonons or spin–orbit coupling, but for the values that name the coupling", "program": "dft", "known_error": "In our tests on ten halides of Tl or Pb, HSE06 without spin–orbit coupling missed the measured gap by 0.3 eV on average, either way."}, "notes": ["The change that spin–orbit coupling makes to the gap is from HSE06 made self-consistent with it.", "In our tests on five halides of Tl or Pb, HSE06's gap with the coupling was 0.4 to 1.0 eV narrower than the measured one.", "Coordinates of k are in the reciprocal axes of the conventional cell."], "values": {"band_gap_eV": 5.22, "gap_type": "direct", "valence_top_at": "zone-boundary point k = (0, 0, 0.5)", "conduction_bottom_at": "zone-boundary point k = (0, 0, 0.5)", "least_direct_gap_eV": 5.22, "band_gap_with_spin_orbit_eV": 4.81, "least_direct_gap_with_spin_orbit_eV": 4.81}, "structure": {"cell": {"a": 8.716, "b": 15.089, "c": 8.706, "beta": 109.54}, "sites": [["Cs", "2a", 0, 0, 0], ["Cs", "4g", 0, 0.3295, 0], ["Cs", "4h", 0, 0.1654, 0.5], ["Tl", "2d", 0, 0.5, 0.5], ["Br", "4i", 0.2645, 0, 0.744], ["Br", "8j", 0.2384, 0.341, 0.7398]], "relaxed_in": "r²SCAN+rVV10", "starting_structure": "a calculated one from the Alexandria database"}, "ground_state": {"method": "r²SCAN+rVV10", "program": "dft", "energy_above_hull_meV_per_atom": 47, "band_gap_eV": 4.66, "band_gap_with_spin_orbit_eV": 4.24, "magnetic_order": "none"}, "run_times": {"this_property": ["HSE06 single point with band energies, 2 runs (12 atoms): 14 s (8 k-points, bands at 1 k-point) and 27 s (12 k-points, bands at 5 k-points) on 16 vCPUs.", "HSE06+SOC single point with band energies (12 atoms, 8 k-points, bands at 1 k-point): 89 s on 16 vCPUs (Intel Xeon).", "Together these used 35 vCPU-minutes."]}}